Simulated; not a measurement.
{"formula": "ZrNi2Zn20", "space_group": "Fd-3m", "property": "orbital make-up of the electronic states", "method": {"name": "r²SCAN, with Löwdin's projections of the states", "program": "our DFT code", "known_error": "In our tests on 61 crystals, our DFT code and VASP agreed within 0.05 eV on a centre and 1 point on a share nine times in ten, but another choice of orbitals often changes a share by 10 to 60% of itself, and typically moves a centre by 0.1 eV, or by 0.3 for an early metal's d and 0.7 for a metal's p."}, "notes": ["Our DFT code projects the states on free atoms' orbitals, made orthogonal by Löwdin's method, and our own script averages over energy, so counts and shares are approximate.", "A shell's centre is the mean energy of the middle 80% of its filled states, over all its element's atoms, and its marks are the means around their 10% and 90% points. Its count includes its share of the bonds, so a formally empty shell has one too.", "In our tests against measurement (in arXiv:1505.05245 and arXiv:2007.11150), r²SCAN put the d states of Zn and Cd 1.6 to 3.2 eV too high.", "Energies are from the Fermi level, and states are counted down to −12 eV, or −17 for Zr 4d and Zn 3d. A shell may have gaps between its marks, so its centre is a mean and needn't be a level. Weight in a distant band can pull a mark far out, and the centre too.", "Densities of states are of both spins, and are converged to about 5%, except beside narrow peaks and in dips. Those at the Fermi level are averaged over about 0.1 eV, so beside a steep edge they take in its tail."], "caution": "Some of these results are doubtful; see the notes after them.", "values": {"filled_shells": {"Zr 4d": {"electrons_per_atom": 4.1, "centre_eV": -1.97, "lower_mark_eV": -5.9, "upper_mark_eV": -0.4}, "Ni 3d": {"electrons_per_atom": 9.1, "centre_eV": -2.31, "lower_mark_eV": -3.5, "upper_mark_eV": -1.3}, "Zn 3d": {"electrons_per_atom": 10.0, "centre_eV": -7.81, "lower_mark_eV": -8.5, "upper_mark_eV": -7.2}}, "states_at_the_fermi_level_per_eV_per_atom": 0.29, "mean_states_per_eV_per_atom_in_ranges_from_the_fermi_level": {"−1.5 to 0 eV": 0.32, "−0.3 to 0 eV": 0.25, "0 to 0.3 eV": 0.31, "0 to 1.5 eV": 0.21}, "shares_at_the_fermi_level_percent": {"Zr 4d": 21, "Ni 3d": 14, "Zn 3d": 2, "the rest": 63}, "states_at_the_fermi_level_per_eV_per_atom_of_its_element": {"Zr 4d": 1.37, "Ni 3d": 0.47, "Zn 3d": 0.007}}, "structure": {"origin_choice": 2, "cell": {"a": 13.714}, "sites": [["Zr", "8a", 0.125, 0.125, 0.125], ["Ni", "16d", 0.5, 0.5, 0.5], ["Zn", "16c", 0, 0, 0], ["Zn", "48f", 0.4881, 0.125, 0.125], ["Zn", "96g", 0.0601, 0.0601, 0.3235]], "relaxed_in": "r²SCAN", "starting_structure": "a calculated one from the Materials Project"}, "ground_state": {"method": "r²SCAN", "program": "our DFT code", "energy_above_hull_meV_per_atom": 0, "magnetic_order": "none"}, "notes_on_the_results": {"notes": ["Within 1.5 eV of the Fermi level the density of states, per eV and atom and averaged over about 0.1 eV, is highest (0.48) at −1.30 eV. Within 1.5 eV of the Fermi level it is lowest (0.12) at +1.00 eV.", "The rest of the states lies in shells that aren't named, such as most elements' outer s, or in no orbital, as between the atoms. At the Fermi level it is so large that the named shells are a poor description. Most metals' empty p shells aren't projected on, so their neighbours' counts and shares take in part of that weight."]}, "run_times": {"this_property": ["Our DFT code, r²SCAN single point with density of states (46 atoms, 5×5×5 k-mesh, 9×9×9 k-mesh for the density of states): 86 s on 16 vCPUs (AMD EPYC)."]}}